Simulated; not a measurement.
{"formula": "ZnSiO3", "space_group": "C2/c", "property": "lattice thermal conductivity", "of": {"temperature_K": 600}, "method": {"name": "the phonons' Boltzmann equation with three-phonon, four-phonon and isotope scattering, and wave-like tunnelling between branches, on forces from r²SCAN", "program": "The DFT code, phono3py 4.13 and FourPhonon 1.3, with our own scripts for the force constants", "known_error": "In our test of r²SCAN near 300 K on 7 crystals with such strongly damped phonons, it was typically a factor of 1.4 from the measured value, and mostly too low."}, "notes": ["The conductivity is a mean over directions, for the perfect lattice as it is at 0 K, whether or not that survives to this temperature.", "The force constants were fitted to the forces in 70 randomly displaced supercells, with Born charges found by perturbation theory with r²SCAN.", "The strongest bonds set the cubic forces' share, which says little of a loosely held atom.", "The carriers' medians are weighted by the heat that each mode carries, and that of the free path needn't be the product of the other two. These medians follow whichever modes still carry the heat, so more scattering can raise them.", "The carriers' speed along a direction is only its part that way, and the figures that name no direction are of the mean.", "Branches are counted from the lowest at each wavevector.", "The phonons' mesh has 350 wavevectors, and a listed mode's share of the heat is that of all its equivalent wavevectors together. The modes nearest Γ also stand for the longer waves that the mesh misses, so their shares, and those of the lowest frequencies, depend on the mesh. The four-phonon rates are sampled at random, so the lifetime and share of a mode that is scattered mostly that way can be far off.", "Tunnelling between branches is in the conductivity, and is left out of the shares of the heat and of the medians.", "The grains' walls are taken to scatter every phonon. The values by axis within one grain have the bulk crystal's tunnelling.", "An element's sites are numbered in the order in which the structure lists them.", "Wavevectors q are in the reciprocal axes of the conventional cell.", "The remaining notes are on the crystal's structure and ground state.", "The measured crystal that matches it was made under high pressure, and may be only metastable at normal pressure.", "The gap in r²SCAN is typically 20 to 30% too narrow, by our tests."], "caution": "Some of these results are doubtful; see the notes after them.", "values": {"conductivity_W_per_m_K": 2.1, "conductivity_by_axis_W_per_m_K": {"a": 1.4, "b": 1.3, "c": 3.3}, "principal_conductivities_W_per_m_K": [1.3, 1.4, 3.5], "isotopically_pure_conductivity_W_per_m_K": 2.1, "conductivity_in_100_nm_grains_W_per_m_K": 2.0, "conductivity_by_axis_within_one_100_nm_grain_W_per_m_K": {"a": 1.4, "b": 1.2, "c": 3.2}, "frequency_below_which_heat_is_carried_in_100_nm_grains_cm-1": {"50%": 149, "90%": 758}, "percent_of_heat_by_the_lowest_three_branches_in_100_nm_grains": 38, "lattice_thermal_diffusivity_mm2_per_s": 0.64, "isochoric_heat_capacity_MJ_per_m3_K": 3.28, "heat_carriers": {"median_free_path_nm": 1.4, "median_speed_km_per_s": 2.9, "median_lifetime_ps": 0.6, "percent_of_heat_capacity_that_carries_half_the_heat": 3.5}, "heat_carriers_along_the_best_direction": {"median_speed_km_per_s": 2.5, "median_lifetime_ps": 0.49, "percent_of_heat_capacity_that_carries_half_the_heat": 3.6}, "heat_carriers_along_the_worst_direction": {"median_speed_km_per_s": 2.2, "median_lifetime_ps": 1.8, "percent_of_heat_capacity_that_carries_half_the_heat": 0.24}, "frequency_below_which_heat_is_carried_cm-1": {"50%": 135, "90%": 744}, "percent_of_heat_by_frequency_cm-1": {"0 to 100": 44, "100 to 200": 18, "200 to 300": 10, "300 to 400": 5, "400 to 500": 3, "500 to 600": 2, "600 to 700": 3, "700 to 800": 6, "800 to 900": 1, "900 to 1000": 3, "over 1000": 4}, "percent_of_heat_by_branch": {"1": 14, "2": 18, "3": 11, "4": 1, "5": 1, "6": 1, "7 to 60": 53}, "modes_that_carry_the_most_heat": [{"branch": 2, "at": "q = (0, 1/5, 0)", "equivalent_wavevectors": 2, "frequency_cm-1": 30, "speed_km_per_s": 4.0, "lifetime_ps": 14, "percent_of_heat": 3.1}, {"branch": 2, "at": "q = (0, 0, 1/7)", "equivalent_wavevectors": 2, "frequency_cm-1": 38, "speed_km_per_s": 3.9, "lifetime_ps": 11, "percent_of_heat": 3.0}, {"branch": 3, "at": "q = (1/5, 1/5, 0)", "equivalent_wavevectors": 4, "frequency_cm-1": 65, "speed_km_per_s": 6.2, "lifetime_ps": 2.4, "percent_of_heat": 2.3}, {"branch": 1, "at": "q = (0, 0, 1/7)", "equivalent_wavevectors": 2, "frequency_cm-1": 32, "speed_km_per_s": 3.4, "lifetime_ps": 10, "percent_of_heat": 2.1}, {"branch": 3, "at": "q = (1/5, 0, 0)", "equivalent_wavevectors": 2, "frequency_cm-1": 48, "speed_km_per_s": 6.8, "lifetime_ps": 3.1, "percent_of_heat": 2.0}, {"branch": 3, "at": "q = (0, 1/5, 0)", "equivalent_wavevectors": 2, "frequency_cm-1": 39, "speed_km_per_s": 5.2, "lifetime_ps": 4.4, "percent_of_heat": 1.7}, {"branch": 1, "at": "q = (1/5, 1/5, 0)", "equivalent_wavevectors": 4, "frequency_cm-1": 31, "speed_km_per_s": 2.9, "lifetime_ps": 6.6, "percent_of_heat": 1.4}, {"branch": 2, "at": "q = (1/5, 0, 0)", "equivalent_wavevectors": 2, "frequency_cm-1": 27, "speed_km_per_s": 3.7, "lifetime_ps": 7.1, "percent_of_heat": 1.3}], "heat_capacity_weighted_anharmonic_linewidth_percent_of_frequency": 6.6, "cubic_forces_at_classical_thermal_displacements_percent_of_harmonic": 19, "four_phonon_percent_of_heat_carrying_phonons_scattering": 28, "tunnelling_percent_of_conductivity": 40}, "structure": {"cell": {"a": 9.8, "b": 9.204, "c": 5.294, "beta": 111.73}, "sites": [["Zn", "4e", 0, 0.109, 0.25], ["Zn", "4e", 0, 0.7661, 0.25], ["Si", "8f", 0.1976, 0.4154, 0.2334], ["O", "8f", 0.1207, 0.2606, 0.1253], ["O", "8f", 0.1231, 0.0865, 0.644], ["O", "8f", 0.1448, 0.4735, 0.4737]], "relaxed_in": "r²SCAN", "starting_structure": "a calculated one from the Materials Project"}, "ground_state": {"method": "r²SCAN", "program": "dft", "energy_above_hull_meV_per_atom": 28, "magnetic_order": "none"}, "notes_on_the_results": {"notes": ["The direction of the lowest principal value lies along b.", "The conductivity would be 30% higher without four-phonon scattering, and unchanged in the relaxation-time approximation.", "Our own correction for the longest sound waves, which phono3py's mesh samples poorly, gives 7% of the conductivity.", "Tunnelling isn't calculated again for the mean values without four-phonon scattering, with one isotope of each element and in grains, but is held at 0.83 W/(m K).", "By the fitted force constants, the lowest optical mode at Γ is 98 cm⁻¹, with 83% of its kinetic energy on Zn (67% on Zn1 and 16% on Zn2) and 14% on O; and the lowest mode of the waves that double the cell, at the zone-boundary point q = (1, 0, 0), is 49 cm⁻¹, with 62% of its kinetic energy on O (46% on O3), 21% on Zn (14% on Zn2) and 18% on Si.", "At 600 K its phonons are strongly damped. Heat then also shifts their frequencies, which is left out, and can change the value by a third or more.", "A separate calculation of its harmonic spectrum, by frozen waves, found no imaginary mode at its own wavevectors.", "The remaining notes are on the crystal's structure and ground state.", "The crystal's relaxation began in space group P2_1/c with 40 atoms in the primitive cell, and ended within 0.03 Å of the higher symmetry of space group C2/c."]}, "run_times": {"this_property": ["Drawing of randomly displaced supercells: 3 s on 4 vCPUs (AMD EPYC).", "r²SCAN single point, 68 runs: from 8 s (100 atoms, 4 k-points) to 32 s (100 atoms, 2×2×2 k-mesh) on 16 vCPUs (AMD EPYC), summing to 16 min.", "r²SCAN single point, 6 runs: from 20 s (60 atoms, 6 k-points) to 23 s (100 atoms, 2 k-points) on 4 vCPUs (AMD EPYC), summing to 2.1 min.", "r²SCAN DFPT permittivity and Born charges with their ground state (20 atoms, 45 k-points, further k-points of its own for the field's response): 18 s on 16 vCPUs (AMD EPYC).", "phono3py and FourPhonon, phonon Boltzmann transport with three-phonon scattering and randomly sampled four-phonon processes, after a fit of force constants to given forces (20 atoms, 350 three-phonon q-points): 5.2 min on 16 vCPUs (Intel Xeon).", "Together these used 5.9 vCPU-hours."]}}